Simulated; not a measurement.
{"material": "monolayer PtTe₂ on VSe₂", "family": "contacts to monolayer semiconductors", "design": {"channel": "1T-PtTe2", "contact": "VSe2", "face": null}, "system": "monolayer PtTe₂ on VSe₂", "channel": "PtTe₂", "contact": "VSe₂", "contact_structure": "1T", "contact_face": "(0001)", "method": "One unstrained sheet on a slab of the contact, relaxed in r²SCAN+rVV10 by our DFT code, with 0.1 eV of Gaussian smearing, from a structure that the learned potential PET-MAD had chosen and relaxed. The free sheet's HSE06 band edges, with spin–orbit shifts from r²SCAN in VASP, are placed by the electrostatic potential at the sheet's innermost atoms. The values are the cells' weighted mean.", "check_against_measurements": {"summary": "Against published spectra of 18 monolayers on clean conductors (such as those of Bruix et al.), hole barriers were 0.20 eV off (root mean square, and 0.64 at worst), and the change from one channel to another 0.13 eV off, while three monolayer transistors' electron barriers (Xing et al. and Liu et al.) were 0.16 to 0.63 eV under the calculated ones. The change from one contact to another is much less sure: in those spectra it was 0.23 eV off, no better than predicting no change (0.20), and in devices, mostly of thicker flakes that were calculated as one sheet, it was 0.34 eV off against 0.42, a gain that rests on one laboratory's series, with only 5 of 14 large calculated changes measured at half their size or more. One more measured contact gave no result, as its relaxation didn't settle. A later comparison, with one spectrum each of MoSSe, WSSe, PtTe₂, phosphorene, arsenene and PbI₂ (such as that of Sakano et al.), was worse: their hole barriers were 0.38 eV off (0.73 for phosphorene), and a change of channel 0.41 eV, against 0.73 for predicting none. Beyond those, only the dichalcogenides of Mo and W, PtSe₂, InSe and GaSe were compared. The other properties, the metallic compounds and most of the other contacts weren't.", "properties": {"electron barrier": {"bar": "missed, with an error of 0.23 eV in a change of contact in spectra, against 0.20 for predicting no change, though it met the bar in devices and, over all the spectra, for a change of channel", "least_change_taken_as_resolved": "0.45 eV"}, "hole barrier": {"bar": "missed, with an error of 0.23 eV in a change of contact in spectra, against 0.20 for predicting no change, though it met the bar in devices and, over all the spectra, for a change of channel", "least_change_taken_as_resolved": "0.45 eV"}}, "failed": {"a barrier's change between two contacts, against spectra": "an error in a change of 0.23 eV, against a bar of 0.40 and 0.20 for predicting no change, though it beat that against devices"}}, "limits": "This is an ideal, clean and static contact to an undoped sheet, unlike a metal that is evaporated straight onto one. The free sheet's edges are moved rigidly, which leaves out the contact's screening of the gap and the mixing of their states. Barriers read from transistors can be far lower. Only pure Fe, Co and Ni have spin, and no charge density wave is looked for, though a contact's free top layer can relax into one. The sheet can shift one thin slab's work function by up to about 0.3 eV.", "caution": "Some of these results are doubtful; see the notes after them.", "definitions": "The electron barrier is the sheet's conduction edge less the Fermi level, and the hole barrier the Fermi level less its valence edge. The spacing is between the two facing planes of atoms. The work of separation parts the two without letting either relax.", "free_sheet": {"structure": "1T", "lattice_A": [3.959, 3.959], "ionisation_energy_eV": 4.578, "electron_affinity_eV": 3.926}, "values": {"electron_barrier_eV": 0.812, "hole_barrier_eV": -0.161, "work_function_of_slab_underside_eV": 5.22, "vacuum_level_change_on_adding_sheet_eV": -0.503, "rigid_work_of_separation_J_per_m2": 0.317, "spacing_between_outer_planes_A": 3.353}, "cells": [{"contact_thickness": "2 layers", "contact_strains": [-0.0115, -0.0115], "area_A2": 122.14, "weight": 0.715, "values": {"electron_barrier_eV": 0.796, "hole_barrier_eV": -0.144, "work_function_of_slab_underside_eV": 5.174, "vacuum_level_change_on_adding_sheet_eV": -0.473, "rigid_work_of_separation_J_per_m2": 0.317, "spacing_between_outer_planes_A": 3.351}, "largest_force_eV_per_A": 0.027, "structure_from_learned_potential": {"cell_A": [[11.876, 0.0, 0.0], [-5.938, 10.285, 0.0], [0.0, 0.0, 29.723]], "symbols": ["Te", "Pt", "Te", "Te", "Pt", "Te", "Te", "Pt", "Te", "Te", "Pt", "Te", "Te", "Pt", "Te", "Te", "Pt", "Te", "Te", "Pt", "Te", "Te", "Pt", "Te", "Te", "Pt", "Te", "Se", "Se", "Se", "Se", "Se", "Se", "Se", "Se", "Se", "Se", "Se", "Se", "Se", "V", "V", "V", "V", "V", "V", "V", "V", "V", "V", "V", "V", "V", "Se", "Se", "Se", "Se", "Se", "Se", "Se", "Se", "Se", "Se", "Se", "Se", "Se", "Se", "Se", "Se", "Se", "Se", "Se", "Se", "Se", "Se", "Se", "Se", "Se", "Se", "V", "V", "V", "V", "V", "V", "V", "V", "V", "V", "V", "V", "V", "Se", "Se", "Se", "Se", "Se", "Se", "Se", "Se", "Se", "Se", "Se", "Se", "Se"], "positions_A": [[7.601, 1.807, 22.687], [7.601, 4.105, 21.282], [9.575, 2.982, 19.855], [5.628, 5.243, 22.723], [5.624, 7.523, 21.282], [7.593, 6.379, 19.851], [3.644, 8.684, 22.686], [3.639, 10.961, 21.247], [5.615, 9.789, 19.856], [11.562, 1.816, 22.666], [11.571, 4.108, 21.248], [13.573, 2.959, 19.854], [9.596, 5.242, 22.684], [9.586, 7.526, 21.251], [11.579, 6.396, 19.829], [7.614, 8.67, 22.685], [7.606, 10.951, 21.248], [9.587, 9.802, 19.831], [15.51, 1.806, 22.692], [15.525, 4.103, 21.289], [17.499, 2.974, 19.855], [13.537, 5.255, 22.691], [13.544, 7.535, 21.256], [15.53, 6.375, 19.854], [11.561, 8.672, 22.675], [11.555, 10.96, 21.258], [13.524, 9.823, 19.836], [0.009, 0.016, 16.42], [3.185, 0.809, 16.474], [0.897, 3.166, 16.436], [-1.375, 5.517, 16.476], [-3.649, 7.917, 16.49], [6.403, 1.576, 16.485], [4.104, 3.96, 16.495], [1.833, 6.331, 16.494], [-0.449, 8.704, 16.508], [9.601, 2.356, 16.421], [7.316, 4.73, 16.489], [5.045, 7.132, 16.486], [2.771, 9.499, 16.459], [1.384, 1.33, 14.866], [4.574, 2.117, 14.919], [2.29, 4.493, 14.909], [0.001, 6.856, 14.931], [-2.271, 9.234, 14.928], [7.755, 2.892, 14.895], [5.487, 5.27, 14.927], [3.213, 7.635, 14.913], [0.92, 10.008, 14.92], [-0.923, 3.698, 14.866], [-3.202, 6.063, 14.917], [6.415, 8.432, 14.896], [10.056, 0.516, 14.852], [-0.45, 1.851, 13.302], [2.756, 2.652, 13.334], [0.464, 5.028, 13.34], [-1.821, 7.387, 13.365], [-4.09, 9.752, 13.336], [5.933, 3.432, 13.347], [3.666, 5.802, 13.349], [1.374, 8.17, 13.36], [5.029, 0.264, 13.361], [9.124, 4.226, 13.33], [6.858, 6.584, 13.348], [4.579, 8.948, 13.325], [8.21, 1.048, 13.328], [0.0, 0.0, 10.136], [3.197, 0.791, 10.136], [0.914, 3.164, 10.136], [-1.37, 5.538, 10.136], [-3.654, 7.911, 10.136], [6.395, 1.582, 10.136], [4.111, 3.956, 10.136], [1.827, 6.329, 10.136], [-0.457, 8.702, 10.136], [9.592, 2.373, 10.136], [7.308, 4.747, 10.136], [5.024, 7.12, 10.136], [2.741, 9.494, 10.136], [1.37, 1.319, 8.571], [4.568, 2.11, 8.571], [2.284, 4.483, 8.571], [0.0, 6.856, 8.571], [-2.284, 9.23, 8.571], [7.765, 2.901, 8.571], [5.481, 5.274, 8.571], [3.197, 7.648, 8.571], [0.914, 10.021, 8.571], [-0.914, 3.692, 8.571], [-3.197, 6.065, 8.571], [6.395, 8.439, 8.571], [10.049, 0.527, 8.571], [-0.457, 1.846, 7.0], [2.741, 2.637, 7.0], [0.457, 5.01, 7.0], [-1.827, 7.384, 7.0], [-4.111, 9.757, 7.0], [5.938, 3.428, 7.0], [3.654, 5.802, 7.0], [1.37, 8.175, 7.0], [5.024, 0.264, 7.0], [9.135, 4.219, 7.0], [6.851, 6.593, 7.0], [4.568, 8.966, 7.0], [8.222, 1.055, 7.0]]}, "structure_after_dft": {"cell_A": [[11.876, 0.0, 0.0], [-5.938, 10.285, 0.0], [0.0, 0.0, 29.723]], "symbols": ["Te", "Pt", "Te", "Te", "Pt", "Te", "Te", "Pt", "Te", "Te", "Pt", "Te", "Te", "Pt", "Te", "Te", "Pt", "Te", "Te", "Pt", "Te", "Te", "Pt", "Te", "Te", "Pt", "Te", "Se", "Se", "Se", "Se", "Se", "Se", "Se", "Se", "Se", "Se", "Se", "Se", "Se", "V", "V", "V", "V", "V", "V", "V", "V", "V", "V", "V", "V", "V", "Se", "Se", "Se", "Se", "Se", "Se", "Se", "Se", "Se", "Se", "Se", "Se", "Se", "Se", "Se", "Se", "Se", "Se", "Se", "Se", "Se", "Se", "Se", "Se", "Se", "Se", "V", "V", "V", "V", "V", "V", "V", "V", "V", "V", "V", "V", "V", "Se", "Se", "Se", "Se", "Se", "Se", "Se", "Se", "Se", "Se", "Se", "Se", "Se"], "positions_A": [[7.587, 1.807, 22.62], [7.591, 4.098, 21.223], [9.568, 2.974, 19.815], [5.616, 5.237, 22.644], [5.613, 7.519, 21.223], [7.587, 6.375, 19.816], [3.638, 8.68, 22.62], [3.628, 10.958, 21.2], [5.601, 9.789, 19.815], [11.551, 1.811, 22.605], [11.562, 4.1, 21.201], [13.556, 2.95, 19.814], [9.583, 5.231, 22.618], [9.576, 7.517, 21.208], [11.568, 6.39, 19.809], [7.599, 8.661, 22.617], [7.592, 10.944, 21.202], [9.571, 9.795, 19.809], [15.495, 1.806, 22.624], [15.513, 4.098, 21.228], [17.485, 2.964, 19.818], [13.531, 5.249, 22.623], [13.534, 7.532, 21.213], [15.512, 6.376, 19.818], [11.549, 8.668, 22.615], [11.541, 10.955, 21.213], [13.511, 9.821, 19.814], [0.041, 0.026, 16.34], [3.231, 0.836, 16.48], [0.876, 3.196, 16.366], [-1.421, 5.547, 16.483], [-3.626, 7.93, 16.489], [6.398, 1.547, 16.483], [4.098, 3.986, 16.519], [1.814, 6.345, 16.49], [-0.449, 8.699, 16.546], [9.59, 2.328, 16.34], [7.299, 4.713, 16.508], [5.072, 7.124, 16.507], [2.77, 9.44, 16.464], [1.543, 1.382, 14.858], [4.598, 2.239, 14.933], [2.286, 4.612, 14.908], [-0.094, 6.917, 14.903], [-2.17, 9.282, 14.903], [7.644, 2.832, 14.9], [5.485, 5.266, 14.938], [3.31, 7.546, 14.926], [0.906, 9.887, 14.896], [-1.024, 3.83, 14.852], [-3.317, 6.036, 14.927], [6.525, 8.381, 14.896], [9.995, 0.365, 14.841], [-0.453, 1.852, 13.397], [2.784, 2.701, 13.305], [0.447, 5.049, 13.33], [-1.856, 7.396, 13.353], [-4.064, 9.764, 13.335], [5.916, 3.445, 13.299], [3.686, 5.807, 13.301], [1.383, 8.132, 13.349], [5.054, 0.288, 13.353], [9.068, 4.224, 13.31], [6.854, 6.564, 13.302], [4.608, 8.901, 13.303], [8.195, 1.02, 13.325], [0.0, 0.0, 10.175], [3.197, 0.791, 10.175], [0.914, 3.164, 10.175], [-1.37, 5.538, 10.175], [-3.654, 7.911, 10.175], [6.395, 1.582, 10.175], [4.111, 3.956, 10.175], [1.827, 6.329, 10.175], [-0.457, 8.702, 10.175], [9.592, 2.373, 10.175], [7.308, 4.747, 10.175], [5.024, 7.12, 10.175], [2.741, 9.494, 10.175], [1.37, 1.319, 8.616], [4.568, 2.11, 8.616], [2.284, 4.483, 8.616], [0.0, 6.856, 8.616], [-2.284, 9.23, 8.616], [7.765, 2.901, 8.616], [5.481, 5.274, 8.616], [3.197, 7.648, 8.616], [0.914, 10.021, 8.616], [-0.914, 3.692, 8.616], [-3.197, 6.065, 8.616], [6.395, 8.439, 8.616], [10.049, 0.527, 8.616], [-0.457, 1.846, 7.042], [2.741, 2.637, 7.042], [0.457, 5.01, 7.042], [-1.827, 7.384, 7.042], [-4.111, 9.757, 7.042], [5.938, 3.428, 7.042], [3.654, 5.802, 7.042], [1.37, 8.175, 7.042], [5.024, 0.264, 7.042], [9.135, 4.219, 7.042], [6.851, 6.593, 7.042], [4.568, 8.966, 7.042], [8.222, 1.055, 7.042]]}}, {"contact_thickness": "2 layers", "contact_strains": [0.0288, 0.0288], "area_A2": 40.71, "weight": 0.285, "values": {"electron_barrier_eV": 0.854, "hole_barrier_eV": -0.202, "work_function_of_slab_underside_eV": 5.337, "vacuum_level_change_on_adding_sheet_eV": -0.578, "rigid_work_of_separation_J_per_m2": 0.317, "spacing_between_outer_planes_A": 3.356}, "largest_force_eV_per_A": 0.037, "structure_from_learned_potential": {"cell_A": [[0.0, 6.856, 0.0], [-5.938, -3.428, 0.0], [0.0, 0.0, 29.334]], "symbols": ["Te", "Pt", "Te", "Te", "Pt", "Te", "Te", "Pt", "Te", "Se", "Se", "Se", "Se", "V", "V", "V", "V", "Se", "Se", "Se", "Se", "Se", "Se", "Se", "Se", "V", "V", "V", "V", "Se", "Se", "Se", "Se"], "positions_A": [[-7.922, 2.295, 22.333], [-7.929, 4.581, 20.908], [-5.946, 3.434, 19.52], [-3.969, 2.296, 22.334], [-3.962, 4.582, 20.905], [-1.984, 3.435, 19.477], [-5.944, 5.715, 22.334], [-5.945, 8.002, 20.909], [-3.965, 6.865, 19.476], [0.003, 3.444, 16.18], [-2.965, 1.731, 16.18], [0.004, 0.016, 16.139], [-2.964, -1.699, 16.18], [-0.987, 1.732, 14.651], [-3.955, 0.015, 14.662], [-0.987, 5.156, 14.651], [-3.952, 3.444, 14.65], [-4.941, -1.7, 13.147], [-1.977, 0.012, 13.147], [-4.941, 1.723, 13.147], [-1.974, 3.44, 13.144], [0.0, 3.428, 10.034], [-2.969, 1.714, 10.034], [0.0, 0.0, 10.034], [-2.969, -1.714, 10.034], [-0.99, 1.714, 8.522], [-3.959, 0.0, 8.522], [-0.99, 5.142, 8.522], [-3.959, 3.428, 8.522], [-4.948, -1.714, 7.0], [-1.979, 0.0, 7.0], [-4.948, 1.714, 7.0], [-1.979, 3.428, 7.0]]}, "structure_after_dft": {"cell_A": [[0.0, 6.856, 0.0], [-5.938, -3.428, 0.0], [0.0, 0.0, 29.334]], "symbols": ["Te", "Pt", "Te", "Te", "Pt", "Te", "Te", "Pt", "Te", "Se", "Se", "Se", "Se", "V", "V", "V", "V", "Se", "Se", "Se", "Se", "Se", "Se", "Se", "Se", "V", "V", "V", "V", "Se", "Se", "Se", "Se"], "positions_A": [[-7.934, 2.283, 22.308], [-7.937, 4.57, 20.904], [-5.955, 3.425, 19.529], [-3.975, 2.283, 22.308], [-3.972, 4.57, 20.902], [-1.995, 3.425, 19.496], [-5.953, 5.71, 22.308], [-5.954, 7.993, 20.904], [-3.975, 6.854, 19.496], [0.008, 3.444, 16.164], [-2.963, 1.726, 16.164], [0.006, 0.015, 16.114], [-2.965, -1.698, 16.164], [-0.985, 1.736, 14.64], [-3.952, 0.015, 14.632], [-0.988, 5.154, 14.64], [-3.945, 3.442, 14.64], [-4.941, -1.698, 13.118], [-1.975, 0.015, 13.117], [-4.941, 1.728, 13.118], [-1.973, 3.443, 13.116], [0.0, 3.428, 10.056], [-2.969, 1.714, 10.056], [0.0, 0.0, 10.056], [-2.969, -1.714, 10.056], [-0.99, 1.714, 8.548], [-3.959, 0.0, 8.548], [-0.99, 5.142, 8.548], [-3.959, 3.428, 8.548], [-4.948, -1.714, 7.02], [-1.979, 0.0, 7.02], [-4.948, 1.714, 7.02], [-1.979, 3.428, 7.02]]}}], "notes_on_the_results": {"notes": ["in the first cell, the contact's top layer has distorted, by up to 0.19 Å, as in a charge density wave that fits this cell or by the sheet's pull, while the slab's bottom was held flat, so the barriers and the step in the vacuum level include any change that this makes in the contact", "a negative hole barrier means that there is none, and its size is overstated, by up to 0.33 eV, since in the slab's own method, which has no spin–orbit coupling, that band begins to fill so much later"]}, "run_times": ["starting structure from the learned potential PET-MAD, 2 runs (33 to 105 atoms): 21 to 40 s each on 16 vCPUs (AMD EPYC, Intel Xeon).", "r²SCAN+rVV10 relaxation in our DFT code (105 atoms): 1,105 s on 60 vCPUs (AMD EPYC).", "r²SCAN+rVV10 single point in our DFT code (105 atoms): 225 s on 60 vCPUs (Intel Xeon).", "r²SCAN+rVV10 single points on the whole and its two parts in our DFT code (105 atoms): 262 s on 60 vCPUs (AMD EPYC).", "r²SCAN+rVV10 relaxation in our DFT code (33 atoms): 104 s on 16 vCPUs (AMD EPYC).", "r²SCAN+rVV10 single point in our DFT code (33 atoms): 123 s on 16 vCPUs (Intel Xeon).", "r²SCAN+rVV10 single points on the whole and its two parts in our DFT code (33 atoms): 171 s on 16 vCPUs (Intel Xeon)."]}